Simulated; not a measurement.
{"formula": "MnAg2Au8", "space_group": "C2/m", "property": "Bader charges", "method": {"name": "r²SCAN, with Bader's analysis of the density", "program": "our DFT code", "known_error": "In our tests on over 100 crystals, our DFT code's and VASP's mean charges of an element differed by 0.01 e in the median, and by about 0.3 e at most, in perchlorates, where our DFT code's match a calculation with all the electrons."}, "notes": ["Sites are numbered by element in the order of the structure's list, and are given only where an element's atoms differ by 0.05 e or more.", "A Bader charge is not an oxidation state: in a salt it's usually smaller, and in an alloy it also counts how the atoms share the space.", "Our own script averages the atoms' charges, and gives any maximum of the density on a bond between two like atoms of a non-metal or metalloid to those atoms.", "Electrons between the atoms, as in an electride, count as an atom's unless the density has a maximum there.", "The values leave out spin–orbit coupling.", "The remaining notes are on the crystal's structure and ground state.", "r²SCAN can give a metal moments that are too large, or that the real one lacks, and can choose the wrong order."], "structure": {"cell": {"a": 14.818, "b": 4.093, "c": 6.507, "beta": 105.55}, "sites": [["Mn", "2a", 0, 0, 0], ["Ag", "4i", 0.275, 0, 0.3665], ["Au", "4i", 0.0905, 0, 0.4454], ["Au", "4i", 0.1802, 0, 0.9107], ["Au", "4i", 0.365, 0, 0.8219], ["Au", "4i", 0.4554, 0, 0.2691]], "relaxed_in": "r²SCAN", "starting_structure": "a calculated one from the Alexandria database"}, "values": {"mean_charges_e": {"Mn": 1.11, "Ag": 0.25, "Au": -0.2}, "charges_of_unlike_sites_e": {"Au1": -0.19, "Au2": -0.18, "Au3": -0.24, "Au4": -0.2}, "mean_basin_volumes_Å3": {"Mn": 11.0, "Ag": 15.5, "Au": 18.5}}, "ground_state": {"method": "r²SCAN", "program": "our DFT code", "energy_above_hull_meV_per_atom": 5, "magnetic_order": "ferromagnetic"}, "run_times": {"this_property": ["Our DFT code, r²SCAN single point with Bader charges (11 atoms, 576 k-points, spin-polarised): 88 s on 16 vCPUs (AMD EPYC)."]}}